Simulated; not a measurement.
{"formula": "C8H14INO2Si", "space_group": "P2_1", "property": "orbital make-up of the electronic states", "method": {"name": "r²SCAN+rVV10, with Löwdin's projections of the states", "program": "our DFT code", "known_error": "In our tests on 61 crystals, our DFT code and VASP agreed within 0.05 eV on a centre and 1 point on a share nine times in ten, but another choice of orbitals often changes a share by 10 to 60% of itself, and typically moves a centre by 0.1 eV, or by 0.3 for an early metal's d and 0.7 for a metal's p."}, "notes": ["Our DFT code projects the states on free atoms' orbitals, made orthogonal by Löwdin's method, and our own script averages over energy, so counts and shares are approximate.", "A shell's centre is the mean energy of the middle 80% of its filled states, over all its element's atoms, and its marks are the means around their 10% and 90% points. Its count includes its share of the bonds, so a formally empty shell has one too.", "What a shell has below the lowest energy that is counted, as in the 2s bands of N, O and F, is left out, so its count can be short.", "Energies are from the valence-band top, and states are counted down to −12 eV. A shell may have gaps between its marks, so its centre is a mean and needn't be a level. Weight in a distant band can pull a mark far out, and the centre too.", "The shares of the highest filled and the lowest empty state are means over any states that are degenerate with them. Those within 0.3 eV can differ, since a flatter band nearby can outweigh that state.", "The rest of the states lies in shells that aren't named, such as most elements' outer s, or in no orbital, as between the atoms.", "These states are calculated without spin–orbit coupling, which would split I 5p.", "The remaining notes are on the crystal's structure and ground state.", "In a crystal of molecules, the gap in r²SCAN+rVV10 was typically 35 to 45% narrower than by G₀W₀ in our tests.", "With spin–orbit coupling a gap in r²SCAN+rVV10 is usually too narrow, so it needn't be nearer the real one than the gap without."], "values": {"filled_shells": {"N 2p": {"electrons_per_atom": 2.5, "centre_eV": -5.3, "lower_mark_eV": -8.7, "upper_mark_eV": -2.1}, "H 1s": {"electrons_per_atom": 0.6, "centre_eV": -5.22, "lower_mark_eV": -8.8, "upper_mark_eV": -3.2}, "Si 3p": {"electrons_per_atom": 1.3, "centre_eV": -4.04, "lower_mark_eV": -8.8, "upper_mark_eV": -2.3}, "C 2p": {"electrons_per_atom": 2.9, "centre_eV": -5.29, "lower_mark_eV": -8.5, "upper_mark_eV": -2.9}, "O 2p": {"electrons_per_atom": 4.5, "centre_eV": -5.0, "lower_mark_eV": -8.9, "upper_mark_eV": -1.7}, "I 5p": {"electrons_per_atom": 5.7, "centre_eV": -0.18, "lower_mark_eV": -0.3, "upper_mark_eV": -0.1}}, "shares_within_0.3_eV_of_the_valence_band_top_percent": {"I 5p": 94, "C 2p": 2, "H 1s": 1, "Si 3p": 1, "the rest": 2}, "shares_within_0.3_eV_of_the_conduction_band_bottom_percent": {"C 2p": 60, "O 2p": 25, "H 1s": 7, "N 2p": 4, "the rest": 3}, "shares_of_the_highest_filled_state_percent": {"I 5p": 96, "N 2p": 1, "C 2p": 1, "the rest": 1}, "shares_of_the_lowest_empty_state_percent": {"C 2p": 60, "O 2p": 25, "H 1s": 7, "N 2p": 4, "the rest": 3}}, "structure": {"cell": {"a": 8.27, "b": 7.177, "c": 9.477, "beta": 101.81}, "sites": [["N", "2a", 0.1457, 0.0036, 0.2636], ["H", "2a", 0.0775, 0.1388, 0.0654], ["H", "2a", 0.0819, 0.8927, 0.0563], ["H", "2a", 0.064, 0.0242, 0.5889], ["H", "2a", 0.1569, 0.8189, 0.5429], ["H", "2a", 0.1922, 0.8393, 0.8324], ["H", "2a", 0.21, 0.1672, 0.8601], ["H", "2a", 0.302, 0.2111, 0.537], ["H", "2a", 0.3374, 0.7629, 0.9852], ["H", "2a", 0.3463, 0.2688, 0.0083], ["H", "2a", 0.379, 0.7271, 0.8117], ["H", "2a", 0.3905, 0.2867, 0.8339], ["H", "2a", 0.3837, 0.0306, 0.6575], ["H", "2a", 0.4325, 0.8344, 0.4569], ["H", "2a", 0.4666, 0.5476, 0.551], ["Si", "2a", 0.1734, 0.5037, 0.8579], ["C", "2a", 0.0468, 0.0108, 0.1158], ["C", "2a", 0.0623, 0.9877, 0.369], ["C", "2a", 0.1461, 0.9697, 0.5217], ["C", "2a", 0.2812, 0.7296, 0.8737], ["C", "2a", 0.2914, 0.2859, 0.8944], ["C", "2a", 0.3163, 0.0599, 0.5484], ["C", "2a", 0.3213, 1.0017, 0.2866], ["C", "2a", 0.4117, 0.9844, 0.4397], ["O", "2a", 0.0957, 0.4859, 0.6665], ["O", "2a", 0.3852, 0.0079, 0.1833], ["I", "2a", 0.2003, 0.5106, 0.244]], "relaxed_in": "r²SCAN+rVV10", "starting_structure": "a measured one from the Crystallography Open Database"}, "ground_state": {"method": "r²SCAN+rVV10", "program": "our DFT code", "energy_above_hull_meV_per_atom": 242, "magnetic_order": "none"}, "run_times": {"this_property": ["Our DFT code, r²SCAN+rVV10 single point with density of states (54 atoms, 36 k-points, 336-point k-mesh for the density of states): 2.4 min on 16 vCPUs (AMD EPYC)."]}}